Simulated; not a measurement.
{"formula": "TiSnO4", "space_group": "Cm", "property": "surface energy and band edges", "of": {"face": "(1 1 -1)", "terminations": ["3 O, with Ti2Sn at 0.87 Å beneath it as cut", "O, with 2 O at 0.09 Å beneath it as cut"]}, "method": {"name": "r²SCAN on a slab", "program": "dft"}, "notes": ["The cut breaks 6.9 Sn–O (2.03 to 2.06 Å) and 6.9 Ti–O (1.97 to 2.25 Å) bonds per nm², for the two new faces together.", "The slab's two sides differ, so its energy and stress are their means, and any pair of numbers is in the order of the terminations.", "The slab is bare and stoichiometric. A learned potential (PET-OMat) chose its cut.", "The values leave out spin–orbit coupling.", "The remaining notes are on the crystal's structure and ground state.", "The gap in r²SCAN is typically 20 to 30% too narrow, by our tests."], "caution": "Some of these results are doubtful; see the notes after them.", "structure": {"cell": {"a": 9.078, "b": 6.603, "c": 7.346, "beta": 112.33}, "sites": [["Ti", "2a", 0, 0, 0], ["Ti", "2a", 0.02, 0, 0.5073], ["Ti", "2a", 0.3414, 0, 0.8175], ["Sn", "2a", 0.343, 0, 0.317], ["Sn", "2a", 0.6761, 0, 0.1499], ["Sn", "2a", 0.6811, 0, 0.6532], ["O", "2a", 0.1153, 0, 0.7772], ["O", "2a", 0.2446, 0, 0.5303], ["O", "2a", 0.4383, 0, 0.1052], ["O", "2a", 0.5667, 0, 0.8463], ["O", "2a", 0.7909, 0, 0.4534], ["O", "2a", 0.9136, 0, 0.1893], ["O", "4b", 0.0144, 0.297, 0.4802], ["O", "4b", 0.1692, 0.1922, 0.1442], ["O", "4b", 0.351, 0.3019, 0.829]], "relaxed_in": "r²SCAN", "starting_structure": "a calculated one from the Materials Project", "slab": {"atoms": 90, "thickness_A": 23.5, "surface_cell": {"a": 5.61, "b": 7.75, "gamma": 86.1}}}, "values": {"mean_surface_energy_J_per_m2": null, "ionisation_energy_eV": null, "electron_affinity_eV": null}, "ground_state": {"method": "r²SCAN", "program": "dft", "energy_above_hull_meV_per_atom": 34, "magnetic_order": "none"}, "notes_on_the_results": {"notes": ["As cut, the slab has an electric field inside, from a polar cut or from charge that passes between its sides, and it wasn't relaxed. Another termination of this face needn't have one. Such a field tilts a slab's levels, and makes its energy depend on its thickness. So its figures are unreliable, and none is given as a value.", "The remaining notes are on the crystal's structure and ground state.", "Another structure of this formula, one from the Materials Project in space group Cmmm, lies 9 meV per atom below the crystal."], "on_the_method": {"known_error": "None applies, since it gives no value."}}, "run_times": {"this_property": ["The learned potential PET-OMat, first guess at the structure, which DFT may not use (18 atoms): 8 s on 4 vCPUs (Intel Xeon).", "The learned potential PET-OMat, screening and relaxations of candidate slabs, 4 runs: from 87 s (at most 128 atoms, 1 face) to 9.2 min (at most 128 atoms, 14 faces) on 16 vCPUs, summing to 20 min.", "r²SCAN relaxation in a fixed cell, 2 runs (6 k-points, cell with vacuum): 41 s (72 atoms, 6 steps) and 92 s (108 atoms, 7 steps) on 16 vCPUs.", "r²SCAN single point, 11 runs: from 24 s (72 atoms, 4 k-points, cell with vacuum) to 9.4 min (90 atoms, 70 k-points, cell with vacuum) on 16 vCPUs, summing to 31 min.", "r²SCAN single point, 3 runs (18 atoms): from 21 s (96 k-points) to 27 s (72 k-points) on 4 vCPUs (AMD EPYC), summing to 70 s.", "r²SCAN single point with band energies (108 atoms, 9 k-points, bands at 17 k-points, cell with vacuum): 2.3 min on 16 vCPUs (AMD EPYC).", "r²SCAN single point with band energies, 2 runs (18 atoms, bands at 1 k-point): 13 s (45 k-points) and 14 s (48 k-points) on 4 vCPUs (AMD EPYC).", "HSE06 single point (18 atoms, 48 k-points): 20 s on 16 vCPUs (AMD EPYC).", "HSE06 single point (72 atoms, 4 k-points, cell with vacuum): 23 min on 16 vCPUs (AMD EPYC).", "Together these used 21 vCPU-hours.", "These runs were for 4 cuts of its faces together."]}}